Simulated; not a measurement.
{"formula": "K2PdC2", "space_group": "P-3m1", "property": "infrared spectrum", "method": {"name": "r²SCAN, from the harmonic vibrations at Γ and the Born charges", "program": "dft", "known_error": "In our tests of r²SCAN on 200 measured infrared and Raman lines of 41 crystals, half of the frequencies were within 1.6% and nine in ten within 7%, soft ones worst, but no intensity was compared with a measurement."}, "notes": ["By symmetry, the optical modes are 2A1g + 2Eg, seen in Raman spectra alone; and 2A2u + 2Eu, seen in infrared spectra alone.", "Only a few kinds of bond are examined in naming a mode's motion, so it may also stretch others.", "The lines are at their harmonic, transverse frequencies. Stability away from Γ wasn't calculated. Intensities are areas, averaged over directions and for a mole of the formula as it's written. A relative one has the largest as 100, and is null where symmetry forbids the line. Brackets give the direction of the field that is absorbed. Only the main shares of the kinetic energy are given.", "The remaining notes are on the crystal's structure and ground state.", "In an intermetallic compound, boride, carbide or silicide of a transition metal, the gap in r²SCAN can be too wide as well as too narrow."], "caution": "Some of these results are doubtful; see the notes after them.", "values": {"infrared_active_lines": 4, "strongest_line_cm-1": 313, "its_intensity_km_per_mol": 155, "total_intensity_km_per_mol": 434, "highest_polar_longitudinal_frequency_cm-1": 515, "lines": [{"frequency_cm-1": 55, "symmetry": "A2u (∥ c)", "relative_intensity": 48, "raman_active": false, "kinetic_energy": "K 63%, Pd 30%"}, {"frequency_cm-1": 100, "symmetry": "A1g", "relative_intensity": null, "raman_active": true, "kinetic_energy": "K 100%"}, {"frequency_cm-1": 126, "symmetry": "Eg", "relative_intensity": null, "raman_active": true, "kinetic_energy": "K 98%"}, {"frequency_cm-1": 129, "symmetry": "Eu (⊥ c)", "relative_intensity": 97, "raman_active": false, "kinetic_energy": "K 60%, Pd 39%"}, {"frequency_cm-1": 313, "symmetry": "Eu (⊥ c)", "relative_intensity": 100, "raman_active": false, "kinetic_energy": "C 88%", "motion": "shifts C₂ groups"}, {"frequency_cm-1": 366, "symmetry": "Eg", "relative_intensity": null, "raman_active": true, "kinetic_energy": "C 98%", "motion": "turns C₂ groups"}, {"frequency_cm-1": 512, "symmetry": "A2u (∥ c)", "relative_intensity": 35, "raman_active": false, "kinetic_energy": "C 81%, Pd 19%", "motion": "shifts C₂ groups"}, {"frequency_cm-1": 1868, "symmetry": "A1g", "relative_intensity": null, "raman_active": true, "kinetic_energy": "C 100%", "motion": "stretches C–C"}]}, "structure": {"cell": {"a": 5.113, "c": 5.26}, "sites": [["K", "2d", "1/3", "2/3", 0.2826], ["Pd", "1a", 0, 0, 0], ["C", "2c", 0, 0, 0.38]], "relaxed_in": "r²SCAN", "starting_structure": "a calculated one from the Materials Project"}, "measured": ["The measured highest zone-centre phonon that isn't an LO mode is 1850 cm⁻¹, the C–C stretch (quoted by Billetter, thesis, 2010).", "A measured frequency includes anharmonicity, which a harmonic one leaves out, and a mode that the measurement doesn't see can lie higher."], "ground_state": {"method": "r²SCAN", "program": "dft", "energy_above_hull_meV_per_atom": 0, "magnetic_order": "none"}, "notes_on_the_results": {"notes": ["The second strongest line, at 129 cm⁻¹, is 97% as strong as the strongest, so a small error could make them change places.", "The Born charges, as means over directions and each element's atoms, are 1.09 for K, −1.48 for Pd and −0.35 for C. A line's dipole needn't follow from the mean Born charges, since their principal values run from −2.62 to −0.90 for Pd and from −0.70 to 0.34 for C."]}, "run_times": {"this_property": ["r²SCAN DFPT Γ-point phonons, permittivity and Born charges with their ground state (5 atoms, 135 k-points, 972-point k-mesh for the density and further k-points of its own for the field's response): 70 s on 4 vCPUs (AMD EPYC).", "r²SCAN DFPT Γ-point phonons with their ground state (5 atoms, 600 k-points): 16 s on 16 vCPUs (AMD EPYC).", "Together these used 8.9 vCPU-minutes."]}}